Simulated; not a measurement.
{"formula": "MnTiO3", "space_group": "R-3", "property": "relaxed structure and ground state", "method": {"name": "rVV10", "program": "VASP 6.6.1", "in_general": "The crystal is relaxed with density functional theory in VASP, a plane-wave PAW code, using rVV10, a nonlocal van der Waals functional, with spin. DFT starts from a learned potential's guess (PET-MAD or PET-OMat) where that lies near the starting structure, and from the starting structure too where the guess goes far. A few collinear magnetic orders are tried wherever a moment survives, and the relaxation keeps the starting symmetry unless such an order lowers it. All this is at 0 K, for perfectly ordered crystals, without zero-point energy, spin–orbit coupling or a Hubbard U. VASP gives the energies, forces and stresses, and our own optimiser moves the atoms and the cell, with the stress corrected for the finite cutoff.", "caveats": ["This functional's exchange is a GGA's, which makes a magnetic insulator's gap far too narrow, or closes it. In our test rev-vdW-DF2 gave NiCl₂ 1.0 eV, where HSE06 gave 4.2."]}, "notes": ["This functional's exchange is a GGA's, which makes a magnetic insulator's gap far too narrow, or closes it. In our test rev-vdW-DF2 gave NiCl₂ 1.0 eV, where HSE06 gave 4.2."], "structure": {"cell": {"a": 5.155, "c": 14.321}, "sites": [["Mn", "6c", 0, 0, 0.1424], ["Ti", "6c", 0, 0, 0.3535], ["O", "18f", 0.0153, 0.3709, 0.9215]], "relaxed_in": "rVV10", "starting_structure": "a measured one from the Crystallography Open Database", "before_relaxation": {"space_group": "R-3", "cell": {"a": 5.139, "c": 14.286}, "sites": [["Mn", "6c", 0, 0, 0.1398], ["Ti", "6c", 0, 0, 0.3522], ["O", "18f", 0.0133, 0.3759, 0.9241]]}}, "values": {"volume_Å3_per_atom": 10.98, "density_g_per_cm3": 4.56, "formation_energy_eV_per_atom": -2.59, "band_gap_eV": 1.2, "least_direct_gap_eV": 1.31, "magnetic_order": "antiferromagnetic", "net_spin_moment_μB_per_formula_unit": 0.0, "largest_atomic_spin_moment_μB": 3.88}, "measured": ["Measured at an unlisted temperature: a = 5.139 Å and c = 14.286 Å (Liferovich and Mitchell, Physics and Chemistry of Minerals, 2005; COD 9007384). The relaxed volume is 0.9% larger. In the measured cell, the relaxed fractional coordinates put every atom within 0.05 Å of its measured place."], "notes_on_the_results": {"notes": ["Relaxed MnTiO₃: space group R-3, 10 atoms in the primitive cell, 10.98 Å³ per atom, 4.56 g/cm³", "Neighbours: Mn has 6 O (3 at 2.09 and 3 at 2.26 Å) [MnO₆ octahedron, angles 75 to 102°]. Ti has 6 O (3 at 1.90 and 3 at 2.12 Å) [TiO₆ octahedron, uneven bonds, angles 81 to 102°]. O has 2 Ti at 1.90 and 2.12 Å and 2 Mn at 2.09 and 2.26 Å. The shortest Mn–Ti distance is 3.02 Å, Ti–Ti 3.03 Å and Mn–Mn 3.06 Å.", "Formation energy: −2.590 eV per atom, from antiferromagnetic γ-Mn (space group I4/mmm, not its usual form), hcp Ti (space group P6_3/mmc) and O₂ molecules.", "Magnetism: antiferromagnetic, with no net moment. Spins are opposed in all of the Mn–Mn pairs at 3.06 Å and in all at 4.08 Å. The spins form alternating (012) layers, 1.6 to 2.2 Å apart. The moments within atomic spheres, whose radii are about 0.4 of each atom's shortest bond and so grow with it, are Mn ±3.88 μB.", "This is the lowest state found from eight collinear starts. On the structure relaxed from parallel spins, rougher runs with fewer k-points give the states these energies in meV per Mn, by the share of Mn–Mn pairs that are opposed: this order (all at 3.09 Å and all at 3.97 Å), −80; all at 3.09 Å and none at 3.97 Å, −77; 2/3 at 3.09 Å and none at 3.97 Å, −63; 2/3 at 3.09 Å and all at 3.97 Å, −57; parallel, 0. With each relaxed and with the full k-points, this state lies 85 meV per Mn below parallel spins. The list leaves out further states, from −41 up.", "Band gap (rVV10): 1.20 eV, indirect, from a point near k = (0.42, −0.05, 0.78) to the zone-boundary point k = (0, 0.5, 1). The least direct gap is 1.31 eV, at a point near k = (0.11, 0.39, 0.45). Here k is in the reciprocal axes of the conventional cell."]}, "run_times": {"this_calculation": ["VASP, rVV10 single point, 7 runs (10 atoms, spin-polarised): from 56 s (50 k-points, light settings) to 2.6 min (6×6×6 k-mesh) on 16 vCPUs, summing to 10 min.", "VASP, rVV10 single point, 6 runs (20 atoms, spin-polarised, light settings): from 89 s (49 k-points) to 5.7 min (64 k-points) on 32 vCPUs, summing to 17 min.", "The learned potential PET-OMat, finite-difference Hessian to precondition DFT's relaxation, 3 runs (10 atoms): 10 to 17 s each on 4 vCPUs (Intel Xeon), summing to 37 s.", "VASP, rVV10 relaxation, 3 runs (10 atoms, spin-polarised): from 3.5 min to 4.0 min (both of those: 50 k-points, 4 steps) on 16 vCPUs, summing to 11 min.", "VASP, rVV10 single point with band energies (10 atoms, 6×6×6 k-mesh, bands at 188 k-points, spin-polarised): 6.8 min on 16 vCPUs (AMD EPYC).", "Together these used 17 vCPU-hours."]}}